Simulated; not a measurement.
{"formula": "Y3AlC3", "space_group": "Pmma", "property": "Seebeck coefficient against doping and temperature", "of": {"carriers": "holes"}, "method": {"name": "Boltzmann equation at a constant relaxation time, on r²SCAN's bands with spin–orbit coupling and without rVV10", "program": "The DFT code and BoltzTraP2 26.3.1", "known_error": "In our tests on six undoped semimetals at 300 K, it had the wrong sign in four, and missed the measured coefficients by 9 to 177 μV/K. In later tests with the DFT code on ScAs and WSi₂, whose bands overlap by over 1 eV, it had the right signs, and missed their small coefficients by up to 7 μV/K. Our only test on a doped crystal whose bands overlap by over 0.1 eV in r²SCAN was Cu₃SbSe₄, which is really a semiconductor, and there it missed measured coefficients by up to 340 μV/K. Our checks add no k-points between the lines that a note describes, so a value can occasionally be off by several times what they show, above all where many bands cross near an edge, as in a supercell."}, "notes": ["Each mass is that of one parabolic band with as many holes and the same conductivity or Seebeck coefficient. Those are of the holes alone, and count the undoped crystal's own among them.", "The values without an axis are for grains of all orientations side by side.", "While one sign of carrier conducts, the coefficient depends on how the relaxation time changes with energy, and not on its length. The second set of values has scattering in proportion to the density of states, which in doped crystals missed measurements by more, nearly always falling short, and sometimes had the wrong sign. Among undoped semimetals it had the measured sign in CoSi, NbP, NbAs, TaAs and ScAs, but on r²SCAN's bands not in Fe₂VAl.", "Doping only moves the Fermi level in the static crystal's bands, which is crude at 10²¹ per cm³. Phonon drag and polarons are left out, and whether the crystal can be so doped or so heated isn't calculated."], "caution": "Some of these results are doubtful; see the notes after them.", "values": {"net_doping_per_cm3": [1e+18, 1e+19, 1e+20, 1e+21], "seebeck_coefficient_microvolt_per_K": {"300 K": [2, 2, 2, -1], "600 K": [0, 0, 0, -4], "900 K": [-2, -2, -3, -8]}, "seebeck_coefficient_with_scattering_by_density_of_states_microvolt_per_K": {"300 K": [-3, -3, -3, -5], "600 K": [-5, -5, -6, -9], "900 K": [-6, -6, -7, -11]}, "seebeck_coefficient_by_axis_microvolt_per_K": {"a": {"300 K": [3, 3, 3, 0], "600 K": [-2, -2, -2, -7], "900 K": [-10, -10, -11, -17]}, "b": {"300 K": [-1, -1, -1, -2], "600 K": [1, 1, 1, -2], "900 K": [3, 3, 3, -1]}, "c": {"300 K": [6, 6, 5, -2], "600 K": [6, 5, 5, -5], "900 K": [3, 3, 2, -7]}}, "conductivity_over_relaxation_time_1e18_per_ohm_m_s": {"300 K": [220, 220, 220, 220], "600 K": [220, 220, 220, 220], "900 K": [210, 210, 210, 210]}, "conductivity_over_relaxation_time_by_axis_1e18_per_ohm_m_s": {"a": {"300 K": [260, 260, 260, 260], "600 K": [260, 260, 260, 250], "900 K": [250, 250, 250, 240]}, "b": {"300 K": [290, 290, 290, 290], "600 K": [290, 290, 290, 290], "900 K": [280, 280, 280, 280]}, "c": {"300 K": [110, 110, 110, 110], "600 K": [110, 110, 110, 110], "900 K": [100, 100, 100, 100]}}, "undoped_seebeck_coefficient_microvolt_per_K": {"300 K": 2, "600 K": 0, "900 K": -2}, "undoped_seebeck_coefficient_with_scattering_by_density_of_states_microvolt_per_K": {"300 K": -3, "600 K": -5, "900 K": -6}, "undoped_seebeck_coefficient_by_axis_microvolt_per_K": {"a": {"300 K": 3, "600 K": -2, "900 K": -10}, "b": {"300 K": -1, "600 K": 1, "900 K": 3}, "c": {"300 K": 6, "600 K": 6, "900 K": 3}}, "undoped_conductivity_over_relaxation_time_1e18_per_ohm_m_s": {"300 K": 220, "600 K": 220, "900 K": 210}, "undoped_conductivity_over_relaxation_time_by_axis_1e18_per_ohm_m_s": {"a": {"300 K": 260, "600 K": 260, "900 K": 250}, "b": {"300 K": 290, "600 K": 290, "900 K": 280}, "c": {"300 K": 110, "600 K": 110, "900 K": 100}}, "undoped_carriers_of_each_sign_per_cm3": {"300 K": 3.2e+21, "600 K": 3.2e+21, "900 K": 3.3e+21}, "fermi_level_below_the_valence_band_top_eV": {"300 K": [0.74, 0.74, 0.75, 0.8], "600 K": [0.74, 0.74, 0.75, 0.8], "900 K": [0.74, 0.74, 0.74, 0.8]}, "conductivity_mass_in_electron_masses": {"300 K": [0.86, 0.86, 0.87, 0.96], "600 K": [0.9, 0.9, 0.91, 1.0], "900 K": [0.96, 0.96, 0.97, 1.1]}, "seebeck_mass_in_electron_masses": {"300 K": [0.87, 0.87, 0.84, 0.49], "600 K": [0.75, 0.75, 0.72, 0.41], "900 K": [0.66, 0.66, 0.64, 0.4]}, "highest_power_factor_over_relaxation_time_1e10_W_per_m_K2_s": {"300 K": null, "600 K": null}, "doping_at_that_power_factor_per_cm3": {"300 K": null, "600 K": null}, "seebeck_coefficient_at_that_power_factor_microvolt_per_K": {"300 K": null, "600 K": null}, "overlap_of_these_bands_eV": 1.53}, "structure": {"cell": {"a": 7.03, "b": 3.566, "c": 9.96}, "sites": [["Y", "2e", 0.25, 0, 0.0426], ["Y", "4j", 0.0089, 0.5, 0.3013], ["Al", "2e", 0.25, 0, 0.4934], ["C", "2e", 0.25, 0, 0.2915], ["C", "4j", 0.0087, 0.5, 0.9343]], "relaxed_in": "r²SCAN+rVV10", "starting_structure": "a calculated one from the Materials Project"}, "ground_state": {"method": "r²SCAN+rVV10", "program": "dft", "energy_above_hull_meV_per_atom": 0, "magnetic_order": "none"}, "notes_on_the_results": {"notes": ["The undoped crystal's own electrons and holes change the coefficient by 10 μV/K or more up to 10²¹ per cm³ at 300 K, up to 10²¹ at 600 K and up to 10²¹ at 900 K, and the second set's often at heavier doping and lower temperature too. Those values, of which some even have their sign reversed, hang on the overlap, and on giving electrons and holes the same relaxation time. r²SCAN can close a real gap. HSE06 gives these bands no gap.", "The bands have an overlap of 1.53 eV, against an overlap of 1.49 eV without spin–orbit coupling. A narrow gap or an overlap can change much with the method, and these results with it.", "Within 0.3 eV of their top, the valence bands have maxima at a point near k = (0, 0.04, 0) (2 valleys). Here k is in the reciprocal axes of the conventional cell. Valleys with a barrier of under 15 meV between them count as one. Where two bands cross, the interpolation can make the crossing look like a valley.", "The sums count the calculated bands' states within 1.2 eV of the band edges, with BoltzTraP2's limit on the Fermi function's argument (fd._FD_XMAX) set to 60. For the second set, our script finds the mean squared velocity at each energy in bins of 0.005 meV, on up to eight randomly shifted k-meshes.", "BoltzTraP2 interpolated the bands from 1,278 k-points that symmetry leaves distinct, and misses further points in and around the overlap by about 5 meV. The crystal's lattice planes lie up to 10.0 Å apart, so each k-point near a band edge was put on a line of 12 across the zone, at right angles to those planes. As a check, the sums were repeated with lines of half as many, and with a Fourier series that is smoother from one line to the next, and on a coarser mesh of the interpolated bands, each time with other random shifts. That changes the given tables of Seebeck coefficients and conductivities by 2% or less, with a coefficient's size taken as at least 86 μV/K and at most 500. Any that it changes by over 5%, or doesn't give, is null, as is an axis's coefficient wherever its conductivity is. So is any mass or power factor that rests on one, or itself changes by over 10%, or whose best doping isn't settled.", "If the real crystal has a gap, even HSE06 may leave it too narrow or closed, since the structure was relaxed without one, which can move the bonds that set it.", "The undoped values hang on the overlap, and the coefficient above all on the assumption that electrons and holes have the same relaxation time. At 300 K the two sets disagree even in its sign, so the bands alone don't settle it.", "The highest power factor is sought among the dopings of 10¹⁷ to 10²¹ per cm³ that give the coefficient the carriers' own sign, and leave the Fermi level within 0.5 eV of the overlap. At 900 K there is no such doping."]}, "run_times": {"this_property": ["r²SCAN single point (14 atoms, 40 k-points): 5 s on 4 vCPUs (AMD EPYC 9R45).", "r²SCAN single point (14 atoms, 352 k-points): 11 s on 16 vCPUs (AMD EPYC).", "r²SCAN single point with band energies (14 atoms, 192 k-points, bands at 186 k-points): 11 s on 16 vCPUs (AMD EPYC).", "r²SCAN+SOC single point with band energies, 4 runs (14 atoms, 192 k-points): from 21 s (bands at 40 k-points) to 51 s (bands at 229 k-points) on 16 vCPUs (AMD EPYC), summing to 2.7 min.", "r²SCAN+SOC single point with band energies, 3 runs (14 atoms, 192 k-points): from 55 s (bands at 182 k-points) to 1.9 min (bands at 181 k-points) on 16 vCPUs (Intel Xeon), summing to 4.5 min.", "BoltzTraP2, band interpolation and Boltzmann transport, 4 runs (14 atoms, 14 bands): from 37 s to 92 s (both of those: 1,278 irreducible k-points) on 4 vCPUs (AMD EPYC), summing to 4.2 min.", "BoltzTraP2, band interpolation and search for valleys (14 atoms, 14 bands, 740 irreducible k-points): 21 s on 4 vCPUs (Intel Xeon).", "Together these used 2.3 vCPU-hours."]}}